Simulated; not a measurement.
{"material": "amorphous HfSrO₃ on InGaP₂", "family": "amorphous insulators on silicon, germanium and other cubic channels", "design": {"channel": "InGaP2", "host": "Hf", "guest": "Sr", "share": 0.5, "nitrogen": 0}, "what": "band alignment of amorphous HfSrO₃ and InGaP₂(001), as the mean of 10 stacks", "method": "A stack is periodic, with two abrupt interfaces on InGaP₂(001), and has no native oxide, interlayer, hydrogen or fixed charge. Both of the channel's faces end in Ga and In. The insulator has just enough extra anions to take the electrons of the faces' cut bonds. The channel is an unstrained, ordered cell of eight atoms, and not a random alloy. The insulator was melted and quenched between the faces by the learned potential PET-MAD, with every mass set to 25 u, under restraints that keep the channel whole, its back bonds free of anions, the anions apart and the film unpolarised. Then r²SCAN relaxed it for up to about eight steps at one k-point, with the channel's inner planes held, and lined up the two sides by the potentials at their atoms. The insulator's edges are medians over 6 cells of the glass alone, which PET-MAD quenched and r²SCAN relaxed. They are from PBE0 with 1/ε∞ of exact exchange, in one snapshot of PET-MAD's zero-point and 300 K vibrations. The channel's edges are HSE06's at r²SCAN's lattice, with the valence edge raised as spin–orbit coupling raises r²SCAN's. The code is our DFT code, but for the channel's lattice and spin–orbit shift and the glass's ε∞, which are VASP's. The optical permittivity is from r²SCAN in VASP.", "check_against_measurements": {"summary": "This method failed its check, against internal photoemission from one group on 12 channels and photoemission from seven groups on silicon. Between channels, a change in the insulator's conduction edge over the channel's valence edge was 0.68 eV off (root mean square), where 0.5 was allowed and predicting no change gives 0.70. A change of insulator was 0.69 eV off for electrons, against 0.64, and 0.87 for holes, against 0.92. Without silica, both were about twice as far off as predicting no change. Against internal photoemission, the conduction edges of insulators other than silica lay 0.5 eV too low on silicon, on average, and 0.5 eV too high on germanium. Barriers for holes were 0.7 eV too high on average, and Al₂O₃'s and HfO₂'s on silicon 0.9 to 2.3 eV too high. Nine of the alloy channels weren't compared, SiGe among them. The channel's gap, which the barrier for electrons subtracts, is unchecked, as are the density, the permittivity and the bonds.", "properties": {}}, "caveats": ["The potential feels no long-range field, and it sets where the ions near the interface end up, and so the interface's dipole. Melting eight pairs again in r²SCAN moved their mean barriers by up to 0.7 eV, and the standard errors leave that out.", "A stack has a gap if r²SCAN gives it over 0.3 eV at its one k-point. The others are averaged in, and the mean is unsound if they are the majority.", "By our own rule, a cell is partly crystallised if its cations' strongest Bragg peak is over half a perfect crystal's. Glassy ones have 0.15 to 0.4 of it, and some lie between.", "The hybrid's gaps of these glasses can miss those of real films by about 2 eV either way. Silica's is 9.9 eV against a measured 8.9 (Afanas'ev and Stesmans, 2000)."], "percent_of_stacks_with_a_gap": 100.0, "channel_gap_ev": 1.741, "values": {"electron_barrier_ev": 1.654, "hole_barrier_ev": 2.245, "insulator_gap_ev": 5.64, "density_g_cm3": 6.504, "optical_permittivity": 3.462}, "standard_errors_of_sampling": {"electron_barrier_ev": 0.108, "hole_barrier_ev": 0.105, "insulator_gap_ev": 0.032, "density_g_cm3": 0.045, "optical_permittivity": 0.032}, "standard_deviation_between_stacks_ev": 0.306, "with_the_glass_edges_from": {"r2scan": {"electron_barrier_ev": 1.003, "hole_barrier_ev": 1.021}, "hse06": {"electron_barrier_ev": 1.28, "hole_barrier_ev": 1.722}, "dielectric_dependent_pbe0_at_rest": {"electron_barrier_ev": 1.739, "hole_barrier_ev": 2.351}}, "partly_crystallised_but_counted_with_the_rest": {"stacks": "0 of 10", "cells_of_the_glass": "0 of 6"}, "definitions": "The barrier for holes is the channel's valence edge less the insulator's, and that for electrons is the insulator's conduction edge less the channel's. By our own rule, the glass's valence edge passes over one filled level for every 20 anions, which in oxides usually puts it 0.2 to 0.7 eV under the highest, and with nitrogen can put it further. Its conduction edge passes over up to as many empty levels that are spread over fewer than ten atoms.", "run_times": ["r²SCAN and HSE06 on the channel's crystal in our DFT code (8 atoms): 85 s on 16 vCPUs (Intel Xeon).", "melt, quench and vibrations of the glass with PET-MAD, 6 runs (100 atoms): 870 to 2,480 s each on 4 vCPUs (AMD EPYC, Intel Xeon).", "r²SCAN relaxation of the glass in our DFT code, 6 runs (100 atoms): 321 to 1,198 s each on 16 vCPUs (AMD EPYC, Intel Xeon).", "levels of the glass in our DFT code, once with HSE06 and twice with dielectric-dependent PBE0, 6 runs (100 atoms): 383 to 1,085 s each on 16 vCPUs (AMD EPYC, Intel Xeon).", "melt and quench of the insulator on the channel with PET-MAD, 10 runs (225 atoms): 670 to 1,785 s each on 16 vCPUs (AMD EPYC, Intel Xeon).", "r²SCAN relaxation of the stack in our DFT code, 10 runs (225 atoms): 335 to 938 s each on 16 vCPUs (AMD EPYC, Intel Xeon)."]}